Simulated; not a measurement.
{"series": "Rh(CH3)F5* + H* → RhF5* + CH4*, on the clean faces of conductors", "what_changes": "the face", "about": "These values are gathered from the members' own records, and the series may have further members that aren't given here. A pair of members is compared in the methods that have both. The methods disagree on it if two put it in opposite orders, each by more than any stated margin, and it's otherwise too close to tell if one is within that margin. Signs are counted likewise. A percentage is null where the mean size is within the margin. Agreement between methods doesn't show that they're right.", "quantities": [{"quantity": "the reaction's energy, in eV", "methods_and_checks": ["Plane-wave PAW DFT. rev-vdW-DF2 made the structures and vibrations, from starts that learned potentials proposed, and r²SCAN+rVV10, optB88-vdW and RPBE are single points on those structures. optB88-vdW is close kin to rev-vdW-DF2, so their agreement shows little, and RPBE has no dispersion, so it binds large fragments too weakly. A star marks what is adsorbed. Each fragment is alone in its cell on a clean face, where a film that grows is crowded and rough. Energies are electronic, with no zero-point energy unless they say so. Against 9 binding energies of H, O and small molecules on Ru, Rh and Ir, derived from measurements, the mean absolute error was 0.33 eV (29% of the mean size) in rev-vdW-DF2, 0.49 (43%) in r²SCAN+rVV10, 0.33 (29%) in optB88-vdW and 0.29 (25%) in RPBE. In rev-vdW-DF2, all of them were too strong. RPBE's error is mostly that of NH₃ and two alkanes, which it binds too weakly or not at all. In rev-vdW-DF2, 7 differences between them of over 0.2 eV (0.61 on average) were 25% off, and 100% had the right sign. So rev-vdW-DF2 missed our pass mark (0.2 eV and 25%, with differences under 50% off and 85% right in sign). Trends between faces are barely tested. No measured case had a halogen, a precursor or a large ligand, or was on Mo or a compound. In all 26 whole reactions that were checked against tabulated enthalpies (of metal halides, carbonyls and RuO₄), all four methods put the way from the gaseous precursor to the film too far uphill, by a mean 1.6 to 1.9 eV a molecule (47% to 57% of the mean size). Their spread doesn't show this error, and how it's shared among the steps is unknown."], "members": [{"member": "Rh(111)", "note": "Rh(CH3)F5* has a moment, but r²SCAN+rVV10 would make the whole slab a magnet. So that method ran without spin, and its energy includes rev-vdW-DF2's change with spin, of -0.12 eV.", "rev-vdW-DF2": -0.55, "optB88-vdW": -0.56, "RPBE": -0.32}, {"member": "RhAl(110)", "rev-vdW-DF2": -1.4, "r²SCAN+rVV10": -1.48, "optB88-vdW": -1.58, "RPBE": -1.5}]}]}